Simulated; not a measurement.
{"formula": "PaRu3H", "space_group": "Pm-3m", "property": "Mössbauer parameters", "of": {"nucleus": "99Ru"}, "method": {"name": "r²SCAN", "program": "dft", "known_error": "In our tests its isomer shifts missed 11 measured ones by 0.06 mm/s on average, of a range of 1.9."}, "notes": ["The parameters are for atoms at rest. Velocities are for the γ ray of 89.4 keV. The coupling is eQVzz, for the excited level's tabulated quadrupole moment Q of +231 mb (Stone, IAEA, INDC(NDS)-0833, 2021).", "The isomer shift is against Ru metal, from the density at the nucleus by a straight line that is fitted to the measured shifts of 11 sites. Four of those are complex ions, which we calculated in salts of our own choice. We haven't compared this nucleus's calculated couplings with measured ones.", "Spin–orbit coupling is left out, which can move the gradients at and beside Pa. In our tests it moved some heavy elements' by next to nothing, and Bi's in Bi₂Se₃ by over half.", "The remaining notes are on the crystal's structure and ground state.", "Few compounds of Pa have been made, so a missing competing phase is likelier than usual.", "DFT can miss strong correlation in the 5f bands of protactinium, so the real states at the Fermi level may be quite different."], "values": {"sites": {"Ru": {"isomer_shift_mm_per_s": -0.22, "quadrupole_coupling_mm_per_s": -0.43, "Vzz_1e21_V_per_m2": -5.52, "asymmetry": 0, "Vzz_axis": "along ⟨100⟩ (towards a neighbouring H)"}}}, "structure": {"cell": {"a": 4.053}, "sites": [["Pa", "1a", 0, 0, 0], ["Ru", "3c", 0, 0.5, 0.5], ["H", "1b", 0.5, 0.5, 0.5]], "relaxed_in": "r²SCAN", "starting_structure": "a calculated one from the Open Quantum Materials Database"}, "ground_state": {"method": "r²SCAN", "program": "dft", "energy_above_hull_meV_per_atom": 0, "magnetic_order": "none"}, "notes_on_the_results": {"notes": ["By Löwdin's projections, Ru's d orbitals hold 7.27 electrons, and dxy + dx²−y² − (dxz + dyz)/2 − dz² is +0.07, with z along the axis of Vzz. These counts move charge from anions to cations, so they compare only between sites with like neighbours, and to about 0.03 electron. A positive imbalance makes Vzz more positive, but uneven p orbitals, which aren't counted, often outweigh it."]}, "run_times": {"this_property": ["r²SCAN single point with electric field gradients, 2 runs (5 atoms): 13 s (5,488 k-points) and 21 s (2,916 k-points) on 4 vCPUs.", "r²SCAN single point (5 atoms, 1,372 k-points): 5 s on 4 vCPUs (AMD EPYC).", "Together these used 2.6 vCPU-minutes."]}}